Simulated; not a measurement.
{"formula": "C10H6CaN4O4", "space_group": "I4_1/amd", "property": "spin–orbit splittings at the band edges", "method": {"name": "r²SCAN with spin–orbit coupling", "program": "dft", "known_error": "In our tests on 11 semiconductors with no atom heavier than tellurium, r²SCAN's split-off energies were typically 5% under the measured ones (in Carrier and Wei, arXiv:cond-mat/0403409), while its gaps are usually too narrow, and its spin splittings have had only one test against measurement (Sakano et al., arXiv:1205.3005)."}, "notes": ["The bands, and so the gap, were made self-consistent with spin–orbit coupling, with no atom moved.", "The crystal has an inversion, which with time reversal keeps every level twofold, so no band's spins are split.", "Coordinates of k are in the reciprocal axes of the conventional cell.", "The remaining notes are on the crystal's structure and ground state.", "The gap in r²SCAN+rVV10 is typically 20 to 30% too narrow, by our tests."], "values": {"r²SCAN_gap_without_the_coupling_eV": 3.37, "r²SCAN_gap_with_the_coupling_eV": 3.37, "valence_top_at": "near k = (0.5, 0.29, 0.46)", "conduction_bottom_at": "near k = (0.42, 0.42, 0.17)", "valence_spin_splitting_meV": 0, "valence_spin_splitting_coefficient_α_eV_Å": 0, "conduction_spin_splitting_meV": 0, "conduction_spin_splitting_coefficient_α_eV_Å": 0}, "structure": {"origin_choice": 2, "cell": {"a": 6.495, "c": 25.402}, "sites": [["Ca", "4a", 0, 0.75, 0.125], ["C", "8e", 0, 0.25, 0.1081], ["C", "8e", 0, 0.25, 0.168], ["C", "8e", 0, 0.25, 0.2727], ["C", "16h", 0, 0.0676, 0.2444], ["O", "16h", 0, 0.0782, 0.0857], ["N", "16h", 0, 0.0668, 0.1917], ["H", "8e", 0, 0.25, 0.3153], ["H", "16h", 0, 0.0802, 0.7358]], "relaxed_in": "r²SCAN+rVV10", "starting_structure": "a measured one from the Crystallography Open Database"}, "ground_state": {"method": "r²SCAN+rVV10", "program": "dft", "energy_above_hull_meV_per_atom": 218, "magnetic_order": "none"}, "notes_on_the_results": {"notes": ["Without the coupling, neither edge is a threefold level that lies clear of the other bands, so no split-off energy is given."]}, "run_times": {"this_property": ["r²SCAN single point (50 atoms, 25 k-points): 14 s on 4 vCPUs (AMD EPYC).", "r²SCAN single point (50 atoms, 64 k-points): 9 s on 16 vCPUs (AMD EPYC).", "r²SCAN single point with band energies, 2 runs (50 atoms, 25 k-points): 14 s (bands at 27 k-points) and 17 s (bands at 17 k-points) on 16 vCPUs (AMD EPYC).", "r²SCAN+SOC single point with band energies (50 atoms, 25 k-points, with a search for the band edges over many further k-points): 26 s on 16 vCPUs (AMD EPYC).", "Together these used 19 vCPU-minutes."]}}